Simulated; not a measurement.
{"material": "Lu3TlC", "space_group": "Pm-3m (221)", "method": "Plane-wave PAW DFT in our DFT code, on a perfect, fully ordered crystal, which may really be disordered, or stable only at another pressure or temperature. The main method, r²SCAN, relaxed it at 0 K within its space group, and searched its primitive cell for a lower electronic or magnetic state. Its Fermi surface is in r²SCAN, PBEsol, LAK (the meta-GGA of Lebeda, Aschebrock and Kümmel), HSE06 and r²SCAN with spin–orbit coupling, all from that structure and any moments, with no further search. Spin–orbit coupling is left out unless it's named. The interpolated bands were cut into sheets at a row of energies, for a thermal mean at 295 K, and Chambers's formula was summed over the electrons' semiclassical orbits on them, without magnetic breakdown. Except in any section on phonons, the scattering isn't calculated. Every state is assumed to have either the same mean free path λ or the same relaxation time, whose size then cancels from the weak-field Hall coefficient.", "definitions": "The Hall tensor R is that of E = (R B) × J, and is negative for electrons. Its mean is a third of its trace. The Hall density is 1/|eR|, from that mean, and counts the carriers only for a single round pocket. ρλ is the resistivity times an equal path, and its mean is that of the mean conductivity. The Hall mobility is the size of the mean R over the mean resistivity, so in an anisotropic metal it mixes directions. It's left out where the anisotropy is extreme, or puts it above the mobility for every choice of axes. The ballistic conductance is per area of the named plane. x lies along a, y in the plane of a and b, and z at right angles to both.", "tests": "Our tests, as shares of a Hall tensor's largest component (or of 0.5e-10 m³/C, if that is more), for assumed scattering: in the main method, finer meshes and sheets moved about 4,000 metals' tensors at 0 K by a median 0.3%, about one in 100 by over 10%, and the worst by 56%. Our own sum over the triangles stands in for the orbits where the usual sheets failed, where ρλ differs over tenfold between directions, or where the tensors at 0 and 295 K lie very far apart. In PBEsol, VASP with BoltzTraP2 repeated 131 cells of up to 8 atoms within a median 2.5% for equal paths and 5% for equal times, though a tenth were over about 20% off, and the worst 73%. The finer settings moved the mean transverse magnetoresistance at 100 T nm by a median 0.3% of itself and up to 20%, where it's over 0.001%. HSE06's k-mesh is twice as coarse as the others', and neither it nor the phonons' meshes were tested.", "lab_check": "Our Hall coefficients missed their lab check, which was fixed beforehand for equal paths. In 15 nonmagnetic compounds at room temperature, two of them silicides and none an aluminide, the main method's differed from the measured ones by a median 59%, with one sign wrong, and 5 of 14 elements' signs were wrong too. For equal times the compounds' differed by 57%, with no sign wrong. With the phonons' own scattering they differed by 39%, with no sign wrong, in the 14 that gave a value. Most of the measurements are of films or were read off figures, and three doubtful ones were left out. Other studies of three of our worst misses, which we looked for only afterwards, differ from those used by up to tenfold and lie nearer to ours, so these figures may overstate our errors up to twofold.", "series": ["Crystals in Pm-3m with 1 C, 1 Tl and 3 X in the primitive cell: Hall coefficients"], "doubts": ["Some of these results are doubtful; see the notes after them."], "with_the_phonons'_scattering": "Its phonons weren't calculated, so its stability is unchecked too.", "Hall_coefficient_at_295_K_for_assumed_scattering_1e-10_m3_C": {"r²SCAN": {"equal_mean_free_paths": -170.0, "equal_relaxation_times": -141.0}, "PBEsol": {"equal_mean_free_paths": -157.0, "equal_relaxation_times": -217.0}, "LAK": {"equal_mean_free_paths": -151.0, "equal_relaxation_times": -104.0}, "HSE06": {"equal_mean_free_paths": -172.0, "equal_relaxation_times": -109.0}, "r²SCAN with spin–orbit coupling": {"equal_mean_free_paths": -319.0, "equal_relaxation_times": -153.0}}, "its_mean_for_equal_paths": {"sign": "All 5 methods with a value have it negative, though they share that assumption.", "range_across_methods_1e-10_m3_C": 168.0, "as_percent_of_their_mean_size": 87.0}, "from_that_mean": {"r²SCAN": {"sign": "as of electrons", "Hall_density_1e22_per_cm3": 0.0367, "Hall_density_per_atom": 0.00787, "Hall_mobility_for_each_nm_of_path_cm2_V_s": 8.19}, "PBEsol": {"sign": "as of electrons", "Hall_density_1e22_per_cm3": 0.0397, "Hall_density_per_atom": 0.0085, "Hall_mobility_for_each_nm_of_path_cm2_V_s": 7.31}, "LAK": {"sign": "as of electrons", "Hall_density_1e22_per_cm3": 0.0414, "Hall_density_per_atom": 0.00887, "Hall_mobility_for_each_nm_of_path_cm2_V_s": 8.47}, "HSE06": {"sign": "as of electrons", "Hall_density_1e22_per_cm3": 0.0362, "Hall_density_per_atom": 0.00776, "Hall_mobility_for_each_nm_of_path_cm2_V_s": 8.72}, "r²SCAN with spin–orbit coupling": {"sign": "as of electrons", "Hall_density_1e22_per_cm3": 0.0196, "Hall_density_per_atom": 0.0042, "Hall_mobility_for_each_nm_of_path_cm2_V_s": 9.11}}, "by_band_in_r²SCAN_for_equal_paths": {"about": "The bands near the Fermi level, upwards in energy, but for those with next to no part. Two that a screw axis sticks together on a face of the zone count as one.", "bands": [{"percent_of_the_conductivity": 0.0, "part_of_the_mean_Hall_coefficient_1e-10_m3_C": 0.136}, {"percent_of_the_conductivity": 37.6, "part_of_the_mean_Hall_coefficient_1e-10_m3_C": 81.3}, {"percent_of_the_conductivity": 62.3, "part_of_the_mean_Hall_coefficient_1e-10_m3_C": -251.0}, {"percent_of_the_conductivity": 0.0, "part_of_the_mean_Hall_coefficient_1e-10_m3_C": -0.069}]}, "magnetoresistance": {"about": "The rise of the resistivity in a field, in % and to no finer than 0.001, for equal paths. It depends only on the field times the path. A mean is over fields and currents along x, y and z. These values have no lab check.", "transverse_mean": {"r²SCAN": {"100 T nm": 7.6, "1000 T nm": 230.0}, "PBEsol": {"100 T nm": 8.0, "1000 T nm": 220.0}, "LAK": {"100 T nm": 7.8, "1000 T nm": 210.0}, "HSE06": {"100 T nm": 7.8, "1000 T nm": 230.0}, "r²SCAN with spin–orbit coupling": {"100 T nm": 6.7, "1000 T nm": 250.0}}, "longitudinal_mean": {"r²SCAN": {"100 T nm": 2.2, "1000 T nm": 17.0}, "PBEsol": {"100 T nm": 2.0, "1000 T nm": 16.0}, "LAK": {"100 T nm": 2.2, "1000 T nm": 18.0}, "HSE06": {"100 T nm": 2.2, "1000 T nm": 17.0}, "r²SCAN with spin–orbit coupling": {"100 T nm": 2.9, "1000 T nm": 21.0}}}, "Fermi_surface": {"r²SCAN": {"rho_lambda_1e-16_ohm_m2": 208.0, "mean_speed_1e5_m_s": 3.85, "ballistic_conductance_1e15_S_m2": {"(001)": 0.0382, "(110)": 0.0347, "(111)": 0.0355}}, "PBEsol": {"rho_lambda_1e-16_ohm_m2": 215.0, "mean_speed_1e5_m_s": 3.09, "ballistic_conductance_1e15_S_m2": {"(001)": 0.0367, "(110)": 0.0337, "(111)": 0.0344}}, "LAK": {"rho_lambda_1e-16_ohm_m2": 178.0, "mean_speed_1e5_m_s": 4.31, "ballistic_conductance_1e15_S_m2": {"(001)": 0.0445, "(110)": 0.0406, "(111)": 0.0415}}, "HSE06": {"rho_lambda_1e-16_ohm_m2": 198.0, "mean_speed_1e5_m_s": 4.72, "ballistic_conductance_1e15_S_m2": {"(001)": 0.0401, "(110)": 0.0366, "(111)": 0.0373}}, "r²SCAN with spin–orbit coupling": {"rho_lambda_1e-16_ohm_m2": 350.0, "mean_speed_1e5_m_s": 3.2, "ballistic_conductance_1e15_S_m2": {"(001)": 0.0222, "(110)": 0.0208, "(111)": 0.0213}}}, "at_0_K": {"Hall_coefficient_1e-10_m3_C": {"r²SCAN": {"equal_mean_free_paths": -270.0, "equal_relaxation_times": -166.0}, "PBEsol": {"equal_mean_free_paths": -416.0, "equal_relaxation_times": -285.0}, "LAK": {"equal_mean_free_paths": -226.0, "equal_relaxation_times": -120.0}, "HSE06": {"equal_mean_free_paths": -247.0, "equal_relaxation_times": -122.0}, "r²SCAN with spin–orbit coupling": {"equal_mean_free_paths": -507.0, "equal_relaxation_times": -230.0}}, "largest_change_of_a_component_with_finer_meshes_and_sheets_in_r²SCAN": {"equal_mean_free_paths": {"1e-10_m3_C": 0.54, "percent_of_the_largest_component": 0.2}, "equal_relaxation_times": {"1e-10_m3_C": 0.51, "percent_of_the_largest_component": 0.3}}}, "copper_calculated_likewise": {"Hall_coefficient_at_295_K_1e-10_m3_C": {"with_the_phonons'_scattering": {"r²SCAN": -0.399, "PBEsol": -0.389, "RPBE": -0.477}, "equal_mean_free_paths": {"r²SCAN": -0.357, "PBEsol": -0.358, "LAK": -0.35, "HSE06": -0.375}, "equal_relaxation_times": {"r²SCAN": -0.452, "PBEsol": -0.453, "LAK": -0.444, "HSE06": -0.472}}, "transverse_magnetoresistance_at_100_T_nm_percent": {"r²SCAN": 0.027, "PBEsol": 0.027, "LAK": 0.027, "HSE06": 0.028}}, "structure_in_r²SCAN": {"conventional_cell": {"lengths_A": [4.7497, 4.7497, 4.7497], "angles_deg": [90.0, 90.0, 90.0]}, "primitive_vectors_A": [[4.7497, 0.0, 0.0], [0.0, 4.7497, 0.0], [0.0, 0.0, 4.7497]], "fractional_sites": [["Lu", 0.0, 0.5, 0.5], ["Lu", 0.5, 0.0, 0.5], ["Lu", 0.5, 0.5, 0.0], ["Tl", 0.0, 0.0, 0.0], ["C", 0.5, 0.5, 0.5]]}, "notes_on_the_results": {"doubts": ["In r²SCAN, PBEsol, LAK, HSE06 and r²SCAN with spin–orbit coupling its Fermi surface is small, so a slight shift of its bands or slight doping could change these values greatly."]}, "run_times": ["r²SCAN relaxation of the crystal, with a search for lower electronic states, in our DFT code (5 atoms): 31 s on 32 vCPUs (Intel Xeon).", "r²SCAN Fermi sheets at 295 K, with their orbits in a magnetic field, in our DFT code (5 atoms): 56 s on 16 vCPUs (AMD EPYC).", "r²SCAN Fermi sheets at 0 K, with their orbits in a magnetic field, in our DFT code, 2 runs (5 atoms): 13 to 26 s each on 16 vCPUs (AMD EPYC, Intel Xeon).", "PBEsol Fermi sheets at 295 K, with their orbits in a magnetic field, in our DFT code (5 atoms): 25 s on 16 vCPUs (AMD EPYC).", "PBEsol Fermi sheets at 0 K, with their orbits in a magnetic field, in our DFT code (5 atoms): 9 s on 16 vCPUs (Intel Xeon).", "LAK Fermi sheets at 295 K, with their orbits in a magnetic field, in our DFT code (5 atoms): 27 s on 16 vCPUs (Intel Xeon).", "LAK Fermi sheets at 0 K, with their orbits in a magnetic field, in our DFT code (5 atoms): 28 s on 16 vCPUs (Intel Xeon).", "HSE06 Fermi sheets at 295 K, with their orbits in a magnetic field, in our DFT code (5 atoms): 41 s on 16 vCPUs (Intel Xeon).", "HSE06 Fermi sheets at 0 K, with their orbits in a magnetic field, in our DFT code (5 atoms): 53 s on 16 vCPUs (AMD EPYC).", "r²SCAN with spin–orbit coupling Fermi sheets at 295 K, with their orbits in a magnetic field, in our DFT code (5 atoms): 89 s on 16 vCPUs (Intel Xeon).", "r²SCAN with spin–orbit coupling Fermi sheets at 0 K, with their orbits in a magnetic field, in our DFT code (5 atoms): 32 s on 16 vCPUs (Intel Xeon)."]}